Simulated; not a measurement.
{"formula": "Cs2CrO4", "space_group": "Pnma", "property": "surface energy and band edges", "of": {"face": "(1 0 1)", "termination": "O, with O at 1.18 Å beneath it as cut"}, "method": {"name": "r²SCAN on a slab, with HSE06 for the band edges that are marked so", "program": "dft", "known_error": "In our tests on ten faces, ionisation energies were on average 0.4 eV off in HSE06 and 0.8 in r²SCAN, and up to 1.1 and 1.7 too low (MgO), and seven faces' affinities 0.3 and 0.4 eV off on average, and up to 0.9 and 1.2; the surface energy is untested."}, "notes": ["The band edges are the crystal's own, and leave out the face's states in the gap.", "The cut isn't flat, but goes round some atoms.", "The cut breaks 24.9 Cs–O (3.00 to 3.77 Å) bonds per nm², for the two new faces together.", "The slab is bare and stoichiometric. A learned potential (PET-OMat) chose its cut and starting positions, from which r²SCAN relaxed it, with its middle held. A reconstruction may have been missed.", "The remaining notes are on the crystal's structure and ground state.", "In a chromate or an alkali metal's vanadate, the gap in r²SCAN can be too wide, as four were by 15 to 23% in our tests."], "structure": {"cell": {"a": 8.452, "b": 6.295, "c": 11.216}, "sites": [["Cs", "4c", 0.0153, 0.25, 0.1949], ["Cs", "4c", 0.3315, 0.25, 0.9101], ["Cr", "4c", 0.2647, 0.25, 0.5799], ["O", "4c", 0.208, 0.25, 0.4393], ["O", "4c", 0.4583, 0.25, 0.5876], ["O", "8d", 0.1948, 0.0361, 0.6455]], "relaxed_in": "r²SCAN", "starting_structure": "a measured one from the Crystallography Open Database", "slab": {"atoms": 84, "thickness_A": 20.3, "surface_cell": {"a": 6.29, "b": 14.04, "gamma": 90.0}}}, "values": {"surface_energy_J_per_m2": 0.31, "ionisation_energy_eV": 6.6, "electron_affinity_eV": 3.11, "ionisation_energy_hse06_eV": 7.34, "electron_affinity_hse06_eV": 2.69, "gap_at_face_eV": 2.74, "filled_surface_states_above_valence_top_eV": 0.62, "empty_surface_states_below_conduction_bottom_eV": 0.13, "tensile_surface_stress_averaged_over_directions_N_per_m": 0.0, "outer_atoms_move_out_from_slab_middle_A": {"O": -0.26}}, "ground_state": {"method": "r²SCAN", "program": "dft", "energy_above_hull_meV_per_atom": 0, "magnetic_order": "none"}, "notes_on_the_results": {"notes": ["Another cut of this face gives 0.26 J/m²."]}, "run_times": {"this_property": ["The learned potential PET-OMat, first guess at the structure, which DFT may not use (28 atoms): 10 s on 4 vCPUs (Intel Xeon).", "The learned potential PET-OMat, screening and relaxations of candidate slabs, 3 runs (at most 128 atoms): from 4.1 min (1 face) to 13 min (13 faces) on 16 vCPUs (AMD EPYC), summing to 23 min.", "r²SCAN relaxation in a fixed cell (28 atoms, 6 k-points, cell with vacuum, 6 steps): 12 s on 16 vCPUs (AMD EPYC).", "r²SCAN single point, 2 runs (28 atoms): 20 s (36 k-points) and 55 s (12 k-points, cell with vacuum) on 4 vCPUs (Intel Xeon 6975P-C).", "r²SCAN relaxation in a fixed cell, 9 runs (6 k-points, cell with vacuum): from 24 s (56 atoms, 5 steps) to 2.3 min (84 atoms, 6 steps) on 16 vCPUs, summing to 8.5 min.", "r²SCAN single point, 10 runs (cell with vacuum): from 19 s (56 atoms, 12 k-points) to 80 s (84 atoms, 8 k-points) on 16 vCPUs, summing to 6.3 min.", "r²SCAN single point, 6 runs: from 43 s (28 atoms, 32 k-points) to 77 s (56 atoms, 4 k-points, cell with vacuum) on 4 vCPUs (Intel Xeon), summing to 5.1 min.", "r²SCAN single point with band energies, 5 runs (cell with vacuum): from 45 s to 2.8 min (both of those: 84 atoms, 8 k-points, bands at 14 k-points) on 16 vCPUs, summing to 7.1 min.", "r²SCAN single point with band energies, 2 runs (28 atoms, bands at 1 k-point): 25 s (18 k-points) and 29 s (12 k-points) on 4 vCPUs (Intel Xeon).", "HSE06 single point with band energies (28 atoms, 12 k-points, bands at 4 k-points): 19 s on 16 vCPUs (AMD EPYC).", "HSE06 single point, 5 runs (cell with vacuum): from 21 s (28 atoms, 4 k-points) to 90 s (56 atoms, 4 k-points) on 16 vCPUs, summing to 4.0 min.", "Together these used 14 vCPU-hours.", "These runs were for 5 cuts of its faces together."]}}